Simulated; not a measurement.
{"formula": "Ba3Pt2ZrO9", "space_group": "P6_3/mmc", "property": "refractive index and optical absorption", "method": {"name": "r²SCAN by independent particles, moved to HSE06's gap, without excitons, local fields, phonons or spin–orbit coupling", "program": "dft", "known_error": "In our tests on 54 crystals with direct gaps over 1.2 eV, it missed the refractive index measured below the gap by 3% on average, while Abbe numbers were about a quarter too high, and absorption near the edge was often only half the measured."}, "notes": ["If p, d or f levels of Pt form a band edge, spin–orbit coupling mixes them, which can brighten a weak or forbidden transition, though not one that parity forbids, and can shrink the spread between polarisations.", "If this gap lies between the filled and the empty d levels of Pt, excitations within that shell can absorb light far below it.", "The onsets share the error of HSE06's gap. We have no test on such crystals, and in our tests on nine compounds of Pd, Pt or Ir without moments, none an oxide, fluoride or chloride, HSE06 missed the measured gap by 0.3 eV on average, either way.", "The remaining notes are on the crystal's structure and ground state.", "In our tests on compounds of Rh, Ir, Pd, Pt or Au with oxygen or a halogen, the gap in r²SCAN was typically 30 to 50% narrower than HSE06's, which may itself be too wide.", "With spin–orbit coupling a gap in r²SCAN is usually too narrow, so it needn't be nearer the real one than the gap without."], "caution": "Some of these results are doubtful; see the notes after them.", "values": {"refractive_index_at_long_wavelengths": 2.2, "electronic_permittivity": 4.85, "refractive_index_at_589_nm": 2.27, "refractive_index_at_589_nm_by_polarisation": {"across c": 2.23, "along c": 2.33}, "birefringence_at_long_wavelengths": 0.081, "birefringence_at_589_nm": 0.094, "abbe_number": 25, "onset_of_direct_absorption_at_1_per_μm_eV": 3.76, "onset_above_band_gap_eV": 0.06, "onset_of_direct_absorption_at_10_per_μm_eV": 4.28, "direct_absorption_at_589_nm_per_μm": 0, "efficiency_of_an_ideal_solar_cell_0.5_μm_thick_by_direct_absorption_percent": 0.4}, "structure": {"cell": {"a": 5.809, "c": 14.701}, "sites": [["Ba", "2b", 0, 0, 0.25], ["Ba", "4f", "1/3", "2/3", 0.0907], ["Pt", "4f", "1/3", "2/3", 0.6575], ["Zr", "2a", 0, 0, 0], ["O", "6h", 0.516, 0.032, 0.25], ["O", "12k", 0.1686, 0.3372, 0.5805]], "relaxed_in": "r²SCAN", "starting_structure": "a guess, made by putting other elements into another crystal's structure, and relaxing or resizing it with learned potentials"}, "ground_state": {"method": "r²SCAN", "program": "dft", "energy_above_hull_meV_per_atom": 0, "magnetic_order": "none"}, "notes_on_the_results": {"notes": ["Every transition is moved up by 1.31 eV, which makes the least direct gap 3.69 eV, as in HSE06. That is also its band gap.", "The transition across r²SCAN's least direct gap, at M, is forbidden or nearly so: its Kane energy 2|p|²/m is under 0.01 eV. The first transition at that point whose mean Kane energy is 1 eV or more lies 1.91 eV higher.", "Some polarisation reaches 1 per μm at 3.73 eV, and at 3.82 eV all of them do, a spread of 0.08 eV. By axis, it is first reached at 3.82 eV across c and 3.73 eV along c.", "Up to 11 eV, the mean ε₂, smoothed by 0.1 eV, has peaks of 1.3 at 4.6 eV, 7.7 at 6.5 eV, 7.1 at 8.1 eV and 4.1 at 9.9 eV.", "Spin–orbit coupling, which is left out, narrows the least direct gap by 0.10 eV, and may move the onsets by as much.", "The remaining notes are on the crystal's structure and ground state.", "The ground state's band edges weren't searched for again with spin–orbit coupling, so its gap with that may be too wide."]}, "run_times": {"this_property": ["HSE06 single point with band energies (30 atoms, 32 k-points, bands at 2 k-points): 25 s on 16 vCPUs (AMD EPYC).", "r²SCAN single point with independent-particle optics (30 atoms, 50 k-points, 283 bands, k·p interpolation between the k-points): 2.8 min on 4 vCPUs (AMD EPYC).", "r²SCAN single point with independent-particle optics (30 atoms, 50 k-points, 1 k-point for the optics, 103 empty bands): 43 s on 4 vCPUs (AMD EPYC).", "Together these used 21 vCPU-minutes."]}}